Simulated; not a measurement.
{"material": "amorphous SiO₂/largely crystalline HfO₂ with an oxide layer of 75% Rb and 25% Nb", "family": "dipole layers between amorphous silica and largely crystalline hafnia", "design": {"dopant": "Nb", "codopant": "Rb", "share": 75}, "added_cations_1e14_per_cm2": {"Nb": 1.81, "Rb": 5.44}, "method": "Learned potentials made this structure. NEP89 quenched the two films, and PET-MAD relaxed them, and then, with every mass set to 25 u, melted the middle of the stack at 5000 K, held it at 3200 K for 4.5 ps, cooled it to 1400 K in 9 ps and then to 100 K, and relaxed it. r²SCAN at 500 eV (PAW, Γ point, dipole correction) then relaxed it for up to 12 steps, towards 0.12 eV/Å. Atoms tagged 0 stayed where the potentials put them, and those tagged 2 moved as one body. The undoped stacks' and crystalline oxides' values were calculated beforehand in the DFT code, with the same PAW files. A threshold shift is the vacuum step of a blank, which is the same stack with a layer of HfO₂, less this stack's.", "check_against_measurements": "This method missed its check: for six elements, differences between mean shifts were 0.32 V off, where 0.25 was allowed and predicting no change gives 0.44. That supports a large change's direction, and not its size. The other quantities are unchecked. No measured shift was compared for Nb. No measured shift was compared for Rb.", "limits": "There is no silicon channel, gate metal or fixed charge, and the layer was put at the interface by hand. The potentials have no explicit long-range electrostatics. PET-MAD's energies favour large dipoles more than r²SCAN's do, so it probably exaggerates differences between layers. The slab's free faces can set its gap. The melt's height is fixed by an assumed volume for each oxide, which the added thickness mostly repeats.", "note": "This is one small glass. Its step scatters from glass to glass by 0.6 to 1.2 V, depending on the layer, so only the mean of many is a prediction. A state's shares are as the DFT code divides it among the atoms, and another division would give other shares.", "zero_of_the_shifts": "The blank only adds HfO₂ to HfO₂, which should shift nothing, yet its vacuum step lies 0.26 ± 0.05 V from that of the stack with no layer, for an unknown cause. So the zero of these shifts is unsure by about that much, and those from the blank were mostly more negative than the measured ones.", "threshold_shift_of_all_cells_V": {"mean": -1.664, "standard_error": 0.115, "cells": 126, "mean_from_the_stack_with_no_layer": -1.396}, "r2SCAN": {"vacuum_step_hafnia_less_silica_eV": -0.343, "slab_gap_eV": 3.132, "highest_filled_state_shares": {"Si": 0.0, "O": 0.93, "Hf": 0.05, "Rb": 0.01, "Nb": 0.0}, "lowest_empty_state_shares": {"Si": 0.0, "O": 0.36, "Hf": 0.14, "Rb": 0.0, "Nb": 0.5}, "threshold_shift_V": -1.197, "largest_force_left_eV_per_angstrom": 0.161, "dopants": {"Nb": {"effective_coordination_number": 4.78, "oxygen_bond_angstrom": 1.946, "share_of_its_oxygens_on_Si": 0.18, "share_of_its_oxygens_on_Hf": 0.82}, "Rb": {"effective_coordination_number": 5.51, "oxygen_bond_angstrom": 2.926, "share_of_its_oxygens_on_Si": 0.45, "share_of_its_oxygens_on_Hf": 0.69}}, "Si_O_Si_bridges": 43, "oxygens_on_one_Si": 10, "O_O_bonds": 0}, "structure_from_the_learned_potentials": {"cell_angstrom": [10.5, 10.5, 30.0], "elements": "Si O Si O O O O Si Si Si O Si Si O O O O O Si O O O Si Si O O Si O O Si Si O Si O O O O O Si O O Si O O O O O Si Si O O O O Si Si O O O O O O Si Si O O O O Si O Si O O O Hf Hf O Hf Hf O Hf Hf O O O O O O O O O Hf Hf Hf O O O O O O O Hf Hf Hf Hf O O O O Hf O O O Hf O O Hf O O O O O Hf O O O O O Hf O O O O Hf O Hf Hf Hf Hf O O O O O Hf O Rb O O O Nb O Rb O Rb Nb Rb Rb O O Rb", "tags": "1111100100001101100111010101011000010011100001010010110000011100101110112221112112112111112221111212111212121111121222121121221211121111121112211111111111111111", "positions_angstrom": [[6.414, 6.896, 9.74], [0.818, 8.92, 15.959], [1.896, 4.534, 10.795], [3.371, 10.367, 11.58], [7.297, 0.365, 9.966], [4.228, 0.771, 6.101], [3.615, 0.023, 8.455], [10.067, 6.193, 10.189], [8.544, 1.323, 6.217], [1.654, 8.799, 6.721], [7.317, 7.693, 6.198], [6.32, 3.353, 6.253], [7.313, 3.671, 14.17], [7.147, 3.279, 10.069], [10.498, 6.438, 8.642], [6.525, 5.798, 10.928], [8.912, 5.103, 10.454], [3.289, 8.769, 6.552], [4.272, 9.977, 7.07], [6.763, 8.335, 10.378], [0.785, 9.446, 11.81], [3.06, 9.91, 17.07], [1.027, 1.058, 5.932], [5.777, 2.898, 9.307], [3.034, 5.487, 8.118], [4.986, 1.725, 10.146], [7.544, 6.204, 6.841], [9.661, 7.658, 10.747], [8.376, 9.32, 8.081], [4.65, 0.913, 11.525], [7.526, 4.507, 11.054], [3.107, 3.1, 7.227], [0.102, 6.146, 7.062], [7.594, 2.522, 5.668], [7.888, 10.376, 5.801], [8.476, 9.577, 11.973], [9.104, 5.886, 6.534], [1.35, 9.315, 8.263], [1.773, 0.267, 11.592], [9.801, 10.299, 9.909], [0.743, 5.641, 11.145], [2.081, 4.222, 7.762], [1.308, 1.248, 7.538], [0.946, 4.78, 6.755], [2.177, 1.953, 5.154], [1.372, 1.269, 12.747], [8.712, 1.345, 7.861], [7.077, 9.734, 11.119], [7.343, 9.203, 6.801], [6.665, 4.953, 6.26], [4.413, 1.938, 12.739], [1.139, 9.95, 5.674], [5.851, 10.348, 11.952], [4.029, 5.573, 9.349], [8.544, 0.18, 8.985], [5.803, 9.532, 7.193], [6.145, 2.661, 7.731], [0.892, 7.412, 6.413], [7.179, 6.339, 8.419], [7.465, 3.932, 12.533], [1.562, 3.87, 9.307], [9.846, 9.209, 11.108], [2.012, 0.276, 8.649], [4.918, 3.121, 5.416], [3.19, 5.547, 10.716], [10.025, 1.533, 5.572], [1.645, 0.853, 10.084], [2.292, 9.551, 15.639], [4.9, 4.236, 9.316], [3.613, 2.255, 5.927], [4.852, 6.96, 9.318], [6.739, 7.211, 13.794], [2.082, 9.73, 22.997], [9.088, 8.058, 24.127], [0.349, 5.622, 22.519], [2.174, 4.956, 19.798], [9.005, 2.741, 21.929], [7.51, 8.392, 17.668], [9.098, 4.632, 23.025], [3.489, 3.552, 19.246], [6.377, 4.927, 19.142], [7.339, 6.813, 24.255], [6.076, 8.848, 16.416], [7.32, 1.357, 21.765], [5.586, 1.666, 23.702], [4.842, 6.33, 15.892], [7.37, 8.742, 19.77], [1.637, 9.732, 19.413], [2.462, 3.498, 17.344], [8.824, 9.847, 17.198], [3.829, 0.331, 23.534], [7.33, 0.33, 23.546], [5.586, 8.067, 24.121], [3.674, 8.517, 20.749], [3.755, 3.558, 21.565], [0.642, 0.969, 17.776], [1.903, 2.122, 20.0], [3.841, 9.253, 24.837], [4.293, 6.054, 20.514], [9.089, 1.662, 23.718], [3.494, 10.324, 19.799], [2.639, 1.546, 16.944], [5.536, 7.809, 20.26], [3.849, 5.625, 22.518], [4.701, 4.516, 17.908], [2.088, 1.666, 23.7], [7.347, 6.309, 20.549], [2.077, 7.159, 22.321], [0.114, 9.275, 17.82], [3.92, 0.896, 21.548], [3.859, 1.488, 18.506], [5.482, 3.18, 19.873], [1.958, 2.79, 22.015], [5.599, 4.639, 23.014], [9.773, 9.89, 19.906], [0.328, 0.328, 23.544], [5.579, 7.158, 22.315], [3.838, 6.811, 24.258], [9.358, 2.234, 19.838], [0.334, 9.248, 24.846], [4.962, 9.315, 18.824], [4.054, 4.334, 15.97], [7.328, 9.251, 24.846], [2.612, 4.327, 14.566], [2.098, 4.636, 23.016], [0.339, 6.807, 24.264], [7.378, 3.845, 21.391], [7.354, 5.623, 22.517], [0.268, 3.76, 21.55], [7.656, 4.294, 18.024], [2.095, 0.588, 15.083], [5.588, 9.731, 22.985], [2.737, 2.526, 13.634], [9.585, 7.662, 18.469], [4.324, 8.059, 17.074], [9.136, 7.977, 20.418], [5.685, 2.75, 21.888], [2.085, 8.062, 24.126], [7.631, 2.206, 14.588], [2.741, 7.334, 18.15], [0.322, 1.194, 21.74], [9.092, 7.155, 22.319], [9.082, 9.726, 23.0], [2.339, 6.933, 20.04], [5.842, 4.301, 14.744], [9.64, 0.454, 14.548], [8.204, 4.916, 14.767], [3.327, 8.468, 15.089], [8.052, 6.973, 16.388], [6.767, 6.229, 15.238], [5.863, 6.943, 18.401], [7.067, 1.534, 18.158], [0.3, 6.67, 20.604], [5.744, 0.323, 14.73], [0.254, 1.062, 19.716], [4.168, 7.264, 12.772], [10.294, 4.691, 18.264], [3.931, 2.31, 15.524], [2.163, 3.548, 11.983], [0.102, 6.262, 14.378]]}, "structure_after_r2SCAN": {"cell_angstrom": [10.5, 10.5, 30.0], "elements": "Si O Si O O O O Si Si Si O Si Si O O O O O Si O O O Si Si O O Si O O Si Si O Si O O O O O Si O O Si O O O O O Si Si O O O O Si Si O O O O O O Si Si O O O O Si O Si O O O Hf Hf O Hf Hf O Hf Hf O O O O O O O O O Hf Hf Hf O O O O O O O Hf Hf Hf Hf O O O O Hf O O O Hf O O Hf O O O O O Hf O O O O O Hf O O O O Hf O Hf Hf Hf Hf O O O O O Hf O Rb O O O Nb O Rb O Rb Nb Rb Rb O O Rb", "tags": "1111100100001101100111010101011000010011100001010010110000011100101110112221112112112111112221111212111212121111121222121121221211121111121112211111111111111111", "positions_angstrom": [[6.426, 6.916, 9.745], [1.158, 9.44, 15.884], [1.925, 4.575, 10.791], [3.444, 10.423, 11.547], [7.31, 0.361, 9.97], [4.228, 0.771, 6.101], [3.615, 0.023, 8.455], [10.097, 6.251, 10.202], [8.544, 1.323, 6.217], [1.654, 8.799, 6.721], [7.317, 7.693, 6.198], [6.32, 3.353, 6.253], [7.573, 4.177, 14.198], [7.176, 3.33, 10.082], [10.498, 6.438, 8.642], [6.524, 5.827, 10.938], [8.919, 5.189, 10.439], [3.289, 8.769, 6.552], [4.272, 9.977, 7.07], [6.79, 8.352, 10.384], [0.83, 9.564, 11.829], [3.435, 10.387, 16.97], [1.027, 1.058, 5.932], [5.812, 2.937, 9.313], [3.034, 5.487, 8.118], [5.025, 1.76, 10.138], [7.544, 6.204, 6.841], [9.746, 7.732, 10.746], [8.376, 9.32, 8.081], [4.719, 0.961, 11.534], [7.562, 4.566, 11.064], [3.107, 3.1, 7.227], [0.102, 6.146, 7.062], [7.594, 2.522, 5.668], [7.888, 10.376, 5.801], [8.533, 9.638, 11.975], [9.104, 5.886, 6.534], [1.35, 9.315, 8.263], [1.857, 0.361, 11.604], [9.828, 10.337, 9.884], [0.775, 5.676, 11.127], [2.081, 4.222, 7.762], [1.308, 1.248, 7.538], [0.946, 4.78, 6.755], [2.177, 1.953, 5.154], [1.565, 1.362, 12.778], [8.712, 1.345, 7.861], [7.116, 9.739, 11.148], [7.343, 9.203, 6.801], [6.665, 4.953, 6.26], [4.532, 2.016, 12.731], [1.139, 9.95, 5.674], [5.914, 10.402, 11.98], [4.05, 5.6, 9.33], [8.544, 0.18, 8.985], [5.803, 9.532, 7.193], [6.145, 2.661, 7.731], [0.892, 7.412, 6.413], [7.179, 6.339, 8.419], [7.565, 3.993, 12.545], [1.583, 3.879, 9.313], [9.903, 9.282, 11.114], [2.012, 0.276, 8.649], [4.918, 3.121, 5.416], [3.223, 5.579, 10.698], [10.025, 1.533, 5.572], [1.673, 0.89, 10.078], [2.614, 10.081, 15.558], [4.933, 4.273, 9.285], [3.613, 2.255, 5.927], [4.869, 6.992, 9.299], [6.782, 7.724, 13.587], [2.641, 10.22, 22.925], [9.647, 8.549, 24.055], [0.908, 6.112, 22.446], [2.739, 5.436, 19.81], [9.557, 3.223, 21.859], [7.905, 8.718, 17.526], [9.656, 5.123, 22.952], [4.061, 4.028, 19.217], [6.933, 5.377, 19.068], [7.898, 7.304, 24.183], [6.474, 8.97, 16.144], [7.874, 1.849, 21.705], [6.145, 2.156, 23.629], [4.992, 6.788, 15.804], [7.84, 9.219, 19.661], [2.192, 10.36, 19.397], [2.914, 3.976, 17.361], [9.129, 10.294, 17.054], [4.388, 0.821, 23.462], [7.889, 0.82, 23.473], [6.144, 8.557, 24.048], [4.231, 8.991, 20.639], [4.32, 4.036, 21.51], [1.034, 1.449, 17.713], [2.434, 2.645, 19.92], [4.399, 9.743, 24.765], [4.869, 6.512, 20.436], [9.648, 2.153, 23.645], [4.065, 10.81, 19.731], [3.075, 2.025, 16.968], [6.068, 8.256, 20.157], [4.408, 6.115, 22.445], [5.244, 4.906, 17.807], [2.646, 2.157, 23.627], [7.921, 6.798, 20.46], [2.636, 7.65, 22.248], [0.392, 9.813, 17.722], [4.485, 1.377, 21.466], [4.396, 1.944, 18.435], [6.045, 3.625, 19.806], [2.508, 3.291, 21.949], [6.158, 5.129, 22.942], [10.295, 10.306, 19.792], [0.886, 0.819, 23.472], [6.138, 7.649, 22.242], [4.397, 7.302, 24.186], [9.897, 2.668, 19.807], [0.893, 9.739, 24.773], [5.439, 9.709, 18.601], [4.378, 4.761, 15.918], [7.887, 9.742, 24.774], [2.882, 4.589, 14.527], [2.657, 5.127, 22.944], [0.898, 7.298, 24.192], [7.934, 4.342, 21.313], [7.912, 6.113, 22.445], [0.818, 4.258, 21.476], [8.252, 4.8, 17.979], [2.377, 1.151, 15.097], [6.146, 10.222, 22.913], [2.931, 2.736, 13.673], [9.96, 8.123, 18.331], [4.633, 8.544, 16.937], [9.588, 8.405, 20.316], [6.248, 3.237, 21.827], [2.643, 8.552, 24.054], [7.97, 2.824, 14.881], [3.16, 7.781, 18.081], [0.887, 1.683, 21.68], [9.65, 7.646, 22.247], [9.641, 10.216, 22.928], [2.858, 7.407, 19.992], [6.109, 4.832, 14.718], [9.849, 0.931, 14.445], [8.394, 5.556, 14.443], [3.652, 9.036, 14.947], [8.476, 7.409, 16.161], [6.955, 6.859, 15.09], [6.4, 7.34, 18.314], [7.645, 2.116, 17.906], [0.836, 7.192, 20.489], [6.186, 0.754, 14.691], [0.822, 1.508, 19.68], [4.146, 7.444, 12.72], [10.867, 5.117, 18.355], [4.338, 2.706, 15.517], [2.215, 3.618, 11.996], [0.374, 6.62, 14.7]]}, "run_times": ["melt and quench of 2 cells with the learned potential PET-MAD, 64 runs (160 atoms): 2,134 to 6,205 s each on 4 vCPUs (AMD EPYC, Intel Xeon).", "r²SCAN relaxation, 126 runs (160 atoms): 122 to 906 s each on 16 vCPUs (AMD EPYC, Intel Xeon).", "HSE06 single point, 4 runs (160 atoms): 405 to 897 s each on 16 vCPUs (AMD EPYC, Intel Xeon)."]}